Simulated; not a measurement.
{"formula": "Cu4MgGa2Al2O4(AsO4)4", "space_group": "P1", "property": "Bader charges", "method": {"name": "r²SCAN+U (U = 3 eV on Cu), with Bader's analysis of the density", "program": "our DFT code", "known_error": "In our tests on over 100 crystals, our DFT code's and VASP's mean charges of an element differed by 0.01 e in the median, and by about 0.3 e at most, in perchlorates, where our DFT code's match a calculation with all the electrons."}, "notes": ["Sites are numbered by element in the order of the structure's list, and are given only where an element's atoms differ by 0.05 e or more.", "A Bader charge is not an oxidation state: in a salt it's usually smaller, and in an alloy it also counts how the atoms share the space.", "Our own script averages the atoms' charges, and gives any maximum of the density on a bond between two like atoms of a non-metal or metalloid to those atoms.", "The remaining notes are on the crystal's structure and ground state.", "r²SCAN+U can choose the wrong magnetic order, or give one to a crystal that really has none."], "caution": "Some of these results are doubtful; see the notes after them.", "values": {"mean_charges_e": null}, "structure": {"cell": {"a": 5.666, "b": 7.515, "c": 10.657, "alpha": 91.34, "beta": 89.06, "gamma": 79.97}, "sites": [["Cu", "1a", 0, 0, 0], ["Cu", "1a", 0.2906, -0.0777, 0.5156], ["Cu", "1a", 0.4855, -0.1067, 0.786], ["Cu", "1a", 0.8131, -0.0832, 0.3158], ["Mg", "1a", 0.8185, 0.7, 0.0719], ["Ga", "1a", 0.4156, 0.5303, 0.9834], ["Ga", "1a", 0.839, 0.2564, 0.4707], ["Al", "1a", 0.3482, 0.2357, 0.3341], ["Al", "1a", 0.9261, 0.5206, 0.8345], ["As", "1a", 0.313, 0.6605, 0.2726], ["As", "1a", 0.4667, 0.1075, 0.0524], ["As", "1a", 0.8174, 0.6693, 0.5587], ["As", "1a", 0.9317, 0.1166, 0.7429], ["O", "1a", 0.1498, 0.1559, 0.4356], ["O", "1a", 0.1022, 0.5925, 0.9548], ["O", "1a", 0.2027, 0.0155, 0.6848], ["O", "1a", 0.3038, 0.4727, 0.3514], ["O", "1a", 0.2838, 0.1803, 0.176], ["O", "1a", 0.3319, -0.0225, 0.9553], ["O", "1a", 0.4234, 0.8201, 0.3528], ["O", "1a", 0.5065, 0.612, 0.1436], ["O", "1a", 0.5383, 0.2857, 0.9782], ["O", "1a", 0.5438, 0.7691, 0.6175], ["O", "1a", 0.6473, 0.1569, 0.3644], ["O", "1a", 0.6512, 0.6254, 0.9051], ["O", "1a", 0.7197, -0.0274, 0.1018], ["O", "1a", 0.7829, 0.5032, 0.4548], ["O", "1a", 0.7445, 0.2091, 0.6315], ["O", "1a", 0.8062, -0.031, 0.8259], ["O", "1a", 0.9541, 0.8191, 0.4853], ["O", "1a", 0.9808, 0.5809, 0.6811], ["O", "1a", 0.9857, 0.2842, 0.8416], ["O", "1a", 1.0359, 0.7293, 0.2153]], "relaxed_in": "r²SCAN+U (U = 3 eV on Cu)", "starting_structure": "a calculated one from the Materials Project"}, "ground_state": {"method": "r²SCAN+U", "program": "our DFT code", "energy_above_hull_meV_per_atom": 73, "magnetic_order": "ferromagnetic", "kind_of_order_is_decided_in_this_method": false}, "notes_on_the_results": {"notes": ["A run for this analysis departs from the ground state's: a moment differs by 0.32 μB. So one of the two isn't converged, or they are in different states. For that reason its figures, which follow, don't count as the crystal's values.", "Bader charges, in e, as each element's mean: Cu +1.02, Mg +1.77, Ga +1.99, Al +2.58, As +2.87 and O −1.32.", "Where an element's atoms differ, their charges by site are: Cu1 +0.72, Cu2 +1.30, Cu3 +1.16, Cu4 +0.88, O1 −1.44, O2 −1.52, O3 −1.20, O4 −1.38, O5 −1.39, O6 −1.21, O7 −1.20, O8 −1.34, O9 −1.25, O10 −1.20, O11 −1.45, O12 −1.52, O13 −1.28, O14 −1.24, O15 −1.24, O16 −1.22, O17 −1.23, O18 −1.41, O19 −1.40 and O20 −1.31.", "The atoms' regions have mean volumes, in Å³, of: Cu 12.5, Mg 5.3, Ga 9.0, Al 3.6, As 7.6 and O 16.0. They leave out 3% of the cell, where the density is under 0.001 electrons per bohr³.", "The remaining notes are on the crystal's structure and ground state.", "The crystal's relaxation moved far from the starting structure.", "The magnetic order is undecided, since the lowest states are too close to rank with confidence.", "The ground state's Fermi level lies less than 0.1 eV above a gap of about 0.8 eV, with 1 electron between them for every 33 atoms, and less than 0.1 eV below a gap of about 0.4 eV, with 1 hole between them for every 33 atoms.", "The crystal comes out as a metal with its U, which suits insulators: a U favours moments, and an order of charges or orbitals that would open a gap can be missed."]}, "run_times": {"this_property": ["Our DFT code, r²SCAN+U single point with Bader charges (33 atoms, 240 k-points, spin-polarised): 26 min on 16 vCPUs (AMD EPYC)."]}}